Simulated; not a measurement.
{"formula": "CrZn2Al", "space_group": "P4/mmm", "property": "plasma frequency and Fermi velocity", "method": {"name": "r²SCAN", "program": "The DFT code and BoltzTraP2 26.3.1", "known_error": "In our tests on 28 metals, its plasma frequencies missed the measured ones by 13% in the median and were mostly too high, most of all in the magnets Fe and FeSn, at 1.7 and 2.6 times the measured."}, "notes": ["BoltzTraP2 interpolated the bands from 440 irreducible k-points. The sums over the Fermi surface are at 300 K, without spin–orbit coupling. The plasma frequency is Drude's, unscreened. All electrons are taken to have one mean free path λ, which isn't calculated. Correlations that make electrons heavier are left out.", "These are the figures of the magnetic order that is given, and can change much with that order.", "The remaining notes are on the crystal's structure and ground state.", "r²SCAN puts the magnetic metals Cr, Fe and Co too low in energy beside many of their compounds, so one that has been made can seem unstable, most of all where that element is among its competing phases.", "r²SCAN can give a metal moments that are too large, or that the real one lacks, and can choose the wrong order."], "structure": {"cell": {"a": 3.881, "c": 3.761}, "sites": [["Cr", "1a", 0, 0, 0], ["Zn", "2e", 0, 0.5, 0.5], ["Al", "1c", 0.5, 0.5, 0]], "relaxed_in": "r²SCAN", "starting_structure": "a calculated one from the Alexandria database"}, "values": {"plasma_frequency_eV": 4.85, "rms_fermi_velocity_1e5_m_per_s": 6.88, "resistivity_times_mean_free_path_1e-16_ohm_m2": 14.9, "lowest_plasma_frequency_eV": 3.37, "highest_plasma_frequency_eV": 5.44, "resistivity_times_mean_free_path_along_best_axis_1e-16_ohm_m2": 12.0, "resistivity_times_mean_free_path_along_worst_axis_1e-16_ohm_m2": 28.3}, "ground_state": {"method": "r²SCAN", "program": "dft", "energy_above_hull_meV_per_atom": 41, "magnetic_order": "antiferromagnetic"}, "notes_on_the_results": {"notes": ["The plasma frequency is 5.44 eV in the ab plane and 3.37 along c, with a root mean square of 4.85. On their own k-mesh, these sums have 0.27 states per eV and atom at the Fermi level.", "The resistivity times λ is 12.0 × 10⁻¹⁶ Ω m² in the ab plane and 28.3 along c, with a harmonic mean of 14.9."]}, "run_times": {"this_property": ["r²SCAN single point with band energies, 5 runs (8 atoms, 1,728 k-points, spin-polarised): from 11 s (bands at 75 k-points) to 19 s (bands at 320 k-points) on 16 vCPUs (AMD EPYC), summing to 79 s.", "BoltzTraP2, band interpolation and Boltzmann transport, 3 runs (8 atoms, 10 bands): from 10 s (75 irreducible k-points) to 11 s (440 irreducible k-points) on 4 vCPUs (Intel Xeon), summing to 31 s.", "Together these used 23 vCPU-minutes."]}}